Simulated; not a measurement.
{"step": "SiF3N(CH3)2* → N(CH3)2* + SiF3*", "face": "C49-TiSi₂(021)", "about": "Part of a network of reactions for the thermal atomic layer deposition of TiSi2 on itself. The slab was cut from the crystal at rev-vdW-DF2's lattice (a = 3.537, b = 13.585, c = 3.572 Å), and is 8.6 Å thick, with its lowest 56% of atoms held and Si outermost. In rev-vdW-DF2 it had the lowest surface energy, by only 0.1%, of 34 endings of 9 low-index faces that aren't polar, each in its smallest cell, at chemical potentials midway between those of the film's equilibria with its two neighbouring solids. In rev-vdW-DF2's tests of this slab with Cl, CO and an adatom, a finer k-mesh than the energies' moved an energy of adsorption by up to 0.010 eV (0.7%), a wider cell (where the site was the same) by 0.01 eV (0.8%), and more held layers by 0.04 eV (3.3%), where the percentages are of those energies' mean size. By rev-vdW-DF2's static energies this ending would take up more Si even at the film's Si-poor limit, so a lone fragment here binds to a face that would probably be partly covered. The solid TiSi2 of a cycle's reactions is the usual form, against which this one's static energy is -0.015 eV an atom in rev-vdW-DF2. The film is taken to be this form of the crystal, though it may grow in another, or be amorphous.", "method": "Plane-wave PAW DFT in our DFT code. rev-vdW-DF2 made the structures and vibrations, from starts that learned potentials proposed, and r²SCAN+rVV10, optB88-vdW and RPBE are single points on those structures. optB88-vdW is close kin to rev-vdW-DF2, so their agreement shows little, and RPBE has no dispersion, so it binds large fragments too weakly. A star marks what is adsorbed. Each fragment is alone in its cell on a clean face, where a film that grows is crowded and rough. Energies are electronic, with no zero-point energy unless they say so. The slab is Ti30Si60, with its lowest 50 atoms held, in a cell of 1.36 nm² by 27.5 Å, with a dipole correction. Its k-mesh is 2×2 shifted for structures and 3×3 for energies, which are extrapolated from a Gaussian smearing of 0.2 eV. Each energy had a search for lower electronic states. rev-vdW-DF2's also tested for a magnet, and the other methods have spin only where it found one. Wavenumbers are with the slab held still, so by the reduced mass the stretch of a bond to one of its atoms is too low, by up to about half where that atom is much the lighter. Reactants and products are each at their lowest found, and apart, from runs that aren't among those timed here. For a metal complex that any cycle doses, a whole silane, H2, O2, O3 and N2O, that is only among the forms in which it lands from the gas. Free molecules and solids were relaxed in rev-vdW-DF2 too, in cells and meshes of their own, and each method has one cutoff for them and the slab. Atoms count as bonded within 1.22 times the sum of their covalent radii plus 0.1 Å, and hollows of different stacking aren't told apart.", "search": "The learned potential PET-MAD began 18 scans and 40 guesses with the bonds half made, and refined the lowest, which it also tried at 24 other places. Another learned potential climbed from 32 copies of the lowest tops. DFT tried 4 of the lowest paths, and a lower one may exist. Moves between sites and conformers are taken to be faster than the step. One calculator jumped between all these structures, which is the likely cause of any warning on its trajectory's energy.", "known_errors": ["Against 15 barriers of small molecules on Ru, Rh, Ir and NiAl, derived from measurements (three are those of functionals that match molecular beams, one of them RPBE), the mean absolute error was 0.41 eV (46% of the mean size) in rev-vdW-DF2, 0.50 (55%) in r²SCAN+rVV10, 0.35 (39%) in optB88-vdW and 0.16 (18%) in RPBE. On average rev-vdW-DF2 put the 7 from the gas 0.56 eV (77%) too low, the 5 splittings on the surface 0.29 eV (31%) too low and the 3 recombinations 0.28 eV (22%) too high. In rev-vdW-DF2, 29 differences between them of over 0.2 eV (0.87 on average) were 58% off, and 86% had the right sign. So rev-vdW-DF2 missed our pass mark (0.2 eV and 25%, with differences under 50% off and 85% right in sign). RPBE met it. Trends between faces are barely tested. No measured case had a halogen, a precursor or a large ligand, or was on Mo or a silicide.", "A random 162 steps were searched again on PET-MAD alone, about three times as hard and from another seed. In rev-vdW-DF2 its top was over 0.1 eV lower (about 14% of a typical barrier) in 24, and that much higher in 11. Only 10 of the lower ones were converged saddles that lead to the products, and those were at most 0.5 eV lower.", "As a test of the program alone, VASP made r²SCAN+rVV10 single points on the same structures for 1099 steps of smaller fragments without spin. Its barriers differed from our DFT code's by a mean 0.004 eV (0.6% of their mean size), and by at most 0.03."], "outcome": "The top is a saddle that was converged on DFT's forces, with a negative curvature along its mode. DFT relaxations from its two sides gave the structures before and after it. Those could stop at 0.05 eV/Å, so either may be a shelf and no true minimum. It's the highest point of a path of several stages, not all of which DFT followed.", "top_above_the_reactants_eV": {"rev-vdW-DF2": 0.68, "r²SCAN+rVV10": 0.62, "optB88-vdW": 0.75, "RPBE": 1.3, "range": "0.68 eV, 81% of their mean size (0.13 eV without RPBE)"}, "top_above_the_free_molecule_eV": {"rev-vdW-DF2": 0.15, "r²SCAN+rVV10": 0.06, "optB88-vdW": 0.12, "RPBE": 1.52, "range": "1.46 eV, 316% of their mean size (0.09 eV without RPBE)", "signs": "agree"}, "reaction_energy_eV": {"rev-vdW-DF2": -0.71, "r²SCAN+rVV10": -0.79, "optB88-vdW": -0.62, "RPBE": -0.29, "range": "0.50 eV, 83% of their mean size (0.17 eV without RPBE)", "signs": "agree"}, "rates": {"about": "By transition-state theory, at kT/h over the highest in free energy of the top and the two sides, with no tunnelling, diffusion or count of equivalent paths. Where two fragments meet, a constant is per site, and is to be multiplied by both coverages. The adsorbate's atoms vibrate harmonically on a rigid slab, with imaginary modes and those under 50 cm⁻¹ raised to that, which understates the entropy of what is loosely bound.", "°C": [200, 300, 400], "forward": {"rev-vdW-DF2_zero_point_change_to_the_top_eV": -0.02, "rev-vdW-DF2_prefactor_over_the_top_at_300_°C_per_s": "3.6e+10", "log10_rate_constant_per_s": {"rev-vdW-DF2": [3.6, 4.8, 5.6], "r²SCAN+rVV10": [4.2, 5.3, 6.1], "optB88-vdW": [2.8, 4.1, 5.1], "RPBE": [-3.1, -0.7, 0.9], "range": [7.3, 6.0, 5.2], "range_without_RPBE": [1.4, 1.2, 1.0]}}, "backward": {"rev-vdW-DF2_zero_point_change_to_the_top_eV": 0.0, "rev-vdW-DF2_prefactor_over_the_top_at_300_°C_per_s": "3.8e+11", "log10_rate_constant_per_s": {"rev-vdW-DF2": [-3.2, -0.6, 1.2], "r²SCAN+rVV10": [-3.4, -0.8, 1.1], "optB88-vdW": [-3.1, -0.5, 1.3], "RPBE": [-5.3, -2.4, -0.3], "range": [2.2, 1.9, 1.6], "range_without_RPBE": [0.3, 0.3, 0.2]}}, "from_the_gas": {"about": "Of an ideal gas that is trapped at every collision, and then either leaves or takes this step, on 15 sites a nm².", "collisions_per_site_and_s_at_10_Pa": [7100.0, 6500.0, 6000.0], "log10_chance_per_collision": {"rev-vdW-DF2": [-8.3, -7.9, -7.6], "r²SCAN+rVV10": [-7.3, -7.0, -6.8], "optB88-vdW": [-8.0, -7.6, -7.3], "RPBE": [-22.9, -19.9, -17.8], "range": [15.6, 12.9, 11.0], "range_without_RPBE": [1.0, 0.9, 0.8]}}}, "in_rev-vdW-DF2": {"apart": {"SiF3N(CH3)2*": "no bond to the slab", "N(CH3)2*": "N to 1 Si and 1 Ti", "SiF3*": "Si to 1 Si"}, "along_the_path": {"before": {"eV_against_the_top_on_the_structures_mesh": -0.39, "parting_N5–Si10_Å": 1.94, "bonded": "N to 1 Si; Si to 1 Si; F to 1 Ti"}, "top": {"eV_against_the_top_on_the_structures_mesh": 0.0, "parting_N5–Si10_Å": 2.24, "bonded": "N to 1 Si; Si to 1 Si"}, "after": {"eV_against_the_top_on_the_structures_mesh": -0.95, "parting_N5–Si10_Å": 3.72, "bonded": "N to 1 Si; Si to 1 Si"}}, "at_the_top": {"bonds_to_the_slab_Å": {"N5–Si(s)": [1.89], "Si10–Si(s)": [2.36]}, "own_bonds_Å": {"C1–N5": 1.5, "N5–C6": 1.48, "N5–Si10": 2.24, "Si10–F11": 1.66, "Si10–F12": 1.62, "Si10–F13": 1.65}, "bader_charge_e": -0.81, "bader_charges_e": {"C1": 0.28, "N5": -1.37, "C6": 0.27, "Si10": 2.48, "F11": -0.88, "F12": -0.84, "F13": -0.86}, "work_function_eV": {"clean": 4.95, "with_it": 4.87}, "largest_move_of_a_slab_atom_Å": 0.28, "wavenumbers_cm-1": "124i 41 89 90 131 133 184 206 226 245 269 327 346 405 416 447 465 521 583 795 805 864 987 1074 1084 1139 1172 1352 1394 1413 1431 1436 1470 2788 2927 2947 2994 2996 3058", "structure_Å": "C1 0.00 0.00 2.40; H2 -0.77 0.78 2.27; H3 0.37 0.02 3.43; H4 -0.45 -0.98 2.21; N5 1.14 0.25 1.46; C6 1.59 1.64 1.72; H7 2.50 1.88 1.11; H8 0.78 2.36 1.53; H9 1.95 1.75 2.75; Si10 2.77 -1.26 1.77; F11 3.72 0.10 1.80; F12 3.61 -1.91 3.00; F13 1.45 -2.20 2.12; Si(s) 0.61 0.12 -0.35; Si(s) 3.24 -2.09 -0.38"}}, "notes": ["SiF3N(CH3)2* is taken as it lands from the gas, with no full bond from its Si to the slab. A form with one may be much lower, and may be the one in which it lands on another face.", "In RPBE the reactant lies above the free molecule at this structure, so that method's rates here mean little."], "run_times": ["a search for a fragment's poses with the learned potential PET-MAD (103 atoms): 1,686 s on 16 vCPUs (Intel Xeon).", "a search for a step's saddles with the learned potential PET-MAD (103 atoms): 2,102 s on 16 vCPUs (AMD EPYC).", "rev-vdW-DF2 search for a saddle and its ends in our DFT code, with the learned potential PET-MAD choosing the steps, 2 runs (103 atoms): 737 to 1,179 s each on 16 vCPUs (AMD EPYC, Intel Xeon).", "rev-vdW-DF2 relaxation of a slab in our DFT code (90 atoms): 52 s on 16 vCPUs (Intel Xeon).", "rev-vdW-DF2 single point on a slab in our DFT code, with a search for lower electronic states, 3 runs (90 to 103 atoms): 22 to 428 s each on 16 vCPUs (AMD EPYC).", "r²SCAN+rVV10 single point on a slab in our DFT code, with a search for lower electronic states, 2 runs (90 to 103 atoms): 124 to 168 s each on 16 vCPUs (AMD EPYC).", "optB88-vdW single point on a slab in our DFT code, with a search for lower electronic states, 2 runs (90 to 103 atoms): 68 to 81 s each on 16 vCPUs (AMD EPYC, Intel Xeon).", "RPBE single point on a slab in our DFT code, with a search for lower electronic states, 2 runs (90 to 103 atoms): 38 to 51 s each on 16 vCPUs (AMD EPYC).", "searches for saddles and their ends with a learned potential, and not DFT (103 atoms): 38 s on one shared H100.", "rev-vdW-DF2 force constants of an adsorbate by finite differences in our DFT code, 3 runs (103 atoms): 510 to 1,022 s each on 16 vCPUs (AMD EPYC, Intel Xeon)."]}